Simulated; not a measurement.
{"formula": "Ca4N2ClF", "space_group": "R-3m", "property": "refractive index and optical absorption", "method": {"name": "r²SCAN by independent particles, moved to HSE06's gap, without excitons, local fields, phonons or spin–orbit coupling", "program": "dft", "known_error": "In our tests on 54 crystals with direct gaps over 1.2 eV, it missed the refractive index measured below the gap by 3% on average, while Abbe numbers were about a quarter too high, and absorption near the edge was often only half the measured."}, "notes": ["The onsets share the error of HSE06's gap. In our tests on 150 semiconductors to which it gave 1 to 4 eV, HSE06 missed the measured gap by 0.3 eV on average, and was up to about 1 eV too narrow in ionic ones.", "The remaining notes are on the crystal's structure and ground state.", "The gap in r²SCAN is typically 20 to 30% too narrow, by our tests."], "structure": {"cell": {"a": 3.586, "c": 36.79}, "sites": [["Ca", "6c", 0, 0, 0.1237], ["Ca", "6c", 0, 0, 0.3899], ["N", "6c", 0, 0, 0.2432], ["Cl", "3a", 0, 0, 0], ["F", "3b", 0, 0, 0.5]], "relaxed_in": "r²SCAN", "starting_structure": "a calculated one, made by putting other elements into a structure from the Materials Project or the Crystallography Open Database and relaxing it with the learned potential PET-OMat"}, "values": {"refractive_index_at_long_wavelengths": 2.04, "electronic_permittivity": 4.15, "refractive_index_at_589_nm": 2.13, "birefringence_at_long_wavelengths": 0.013, "birefringence_at_589_nm": 0.008, "abbe_number": 14, "onset_of_direct_absorption_at_1_per_μm_eV": 3.34, "onset_above_band_gap_eV": 0.02, "onset_of_direct_absorption_at_10_per_μm_eV": 3.6, "direct_absorption_at_589_nm_per_μm": 0, "efficiency_of_an_ideal_solar_cell_0.5_μm_thick_by_direct_absorption_percent": 2.1}, "ground_state": {"method": "r²SCAN", "program": "dft", "energy_above_hull_meV_per_atom": 6, "magnetic_order": "none"}, "notes_on_the_results": {"notes": ["Every transition is moved up by 0.61 eV, which makes the least direct gap 3.32 eV, as in HSE06. That is also its band gap.", "The transition across r²SCAN's least direct gap, at Γ, is allowed: its Kane energy 2|p|²/m is 1.67 eV, as a mean over polarisations (2.5 across c and 0.00 along c). That is summed over the 2 transitions within about 0.03 eV of the lowest.", "Some polarisation reaches 1 per μm at 3.33 eV, and at 3.56 eV all of them do, a spread of 0.23 eV. By axis, it is first reached at 3.33 eV across c and 3.56 eV along c.", "Up to 10 eV, the mean ε₂, smoothed by 0.1 eV, has peaks of 4.7 at 5.5 eV, 3.6 at 7.7 eV and 4.8 at 9.0 eV."]}, "run_times": {"this_property": ["HSE06 single point with band energies (8 atoms, 100 k-points, bands at 2 k-points): 10 s on 16 vCPUs (AMD EPYC).", "r²SCAN single point with independent-particle optics (8 atoms, 128 k-points, 81 bands, k·p interpolation between the k-points): 33 s on 4 vCPUs (Intel Xeon).", "r²SCAN single point with independent-particle optics (8 atoms, 128 k-points, 1 k-point for the optics, 35 empty bands): 12 s on 4 vCPUs (Intel Xeon).", "Together these used 5.7 vCPU-minutes."]}}